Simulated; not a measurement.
{"formula": "CaNiO3", "space_group": "P6_3mc", "property": "infrared spectrum", "method": {"name": "r²SCAN+U (U = 2.4 eV on Ni), from the harmonic vibrations at Γ and the Born charges", "program": "dft", "known_error": "In our tests of r²SCAN on 200 measured infrared and Raman lines of 41 crystals, half of the frequencies were within 1.6% and nine in ten within 7%, soft ones worst, but no intensity was compared with a measurement."}, "notes": ["Only a few kinds of bond are examined in naming a mode's motion, so it may also stretch others.", "The lines are at their harmonic, transverse frequencies, and a negative one is imaginary. Stability away from Γ wasn't calculated. Intensities are areas, averaged over directions and for a mole of the formula as it's written. A relative one has the largest as 100, and is null where symmetry forbids the line. Brackets give the direction of the field that is absorbed. Only the main shares of the kinetic energy are given.", "The remaining notes are on the crystal's structure and ground state.", "In a compound of low-spin Fe, Co or Ni without moments, the gap in r²SCAN+U can be too wide as well as too narrow."], "caution": "Some of these results are doubtful; see the notes after them.", "structure": {"cell": {"a": 5.205, "c": 4.783}, "sites": [["Ca", "2b", "1/3", "2/3", 0], ["Ni", "2a", 0, 0, 0.1343], ["O", "6c", 0.1569, 0.8431, 0.3804]], "relaxed_in": "r²SCAN+U (U = 2.4 eV on Ni)", "starting_structure": "a calculated one from the Materials Project"}, "values": {"infrared_active_lines": 7, "strongest_line_cm-1": null, "as_calculated_for_the_unstable_structure": {"strongest_line_cm-1": 510, "its_intensity_km_per_mol": 1579, "total_intensity_km_per_mol": 3051, "highest_polar_longitudinal_frequency_cm-1": 707, "lines": [{"frequency_cm-1": -156, "symmetry": "A2", "relative_intensity": null, "raman_active": false, "kinetic_energy": "O 100%"}, {"frequency_cm-1": 147, "symmetry": "A1 (∥ c)", "relative_intensity": 11, "raman_active": true, "kinetic_energy": "Ca 72%, Ni 17%"}, {"frequency_cm-1": 153, "symmetry": "E1 (⊥ c)", "relative_intensity": 39, "raman_active": true, "kinetic_energy": "Ca 72%, O 16%"}, {"frequency_cm-1": 168, "symmetry": "E2", "relative_intensity": null, "raman_active": true, "kinetic_energy": "Ca 96%"}, {"frequency_cm-1": 183, "symmetry": "B1", "relative_intensity": null, "raman_active": false, "kinetic_energy": "Ca 100%"}, {"frequency_cm-1": 250, "symmetry": "B2", "relative_intensity": null, "raman_active": false, "kinetic_energy": "O 100%"}, {"frequency_cm-1": 294, "symmetry": "E2", "relative_intensity": null, "raman_active": true, "kinetic_energy": "Ni 57%, O 42%"}, {"frequency_cm-1": 328, "symmetry": "E2", "relative_intensity": null, "raman_active": true, "kinetic_energy": "O 91%"}, {"frequency_cm-1": 427, "symmetry": "E1 (⊥ c)", "relative_intensity": 0, "raman_active": true, "kinetic_energy": "O 86%"}, {"frequency_cm-1": 468, "symmetry": "E1 (⊥ c)", "relative_intensity": 2, "raman_active": true, "kinetic_energy": "O 99%", "motion": "stretches Ni–O"}, {"frequency_cm-1": 489, "symmetry": "E2", "relative_intensity": null, "raman_active": true, "kinetic_energy": "O 65%, Ni 35%", "motion": "stretches Ni–O"}, {"frequency_cm-1": 510, "symmetry": "A1 (∥ c)", "relative_intensity": 100, "raman_active": true, "kinetic_energy": "O 57%, Ni 43%", "motion": "stretches Ni–O"}, {"frequency_cm-1": 516, "symmetry": "B1", "relative_intensity": null, "raman_active": false, "kinetic_energy": "Ni 65%, O 34%"}, {"frequency_cm-1": 571, "symmetry": "B1", "relative_intensity": null, "raman_active": false, "kinetic_energy": "O 96%", "motion": "stretches Ni–O"}, {"frequency_cm-1": 583, "symmetry": "E2", "relative_intensity": null, "raman_active": true, "kinetic_energy": "O 99%", "motion": "stretches Ni–O"}, {"frequency_cm-1": 655, "symmetry": "E1 (⊥ c)", "relative_intensity": 41, "raman_active": true, "kinetic_energy": "O 65%, Ni 35%", "motion": "stretches Ni–O"}, {"frequency_cm-1": 699, "symmetry": "A1 (∥ c)", "relative_intensity": 1, "raman_active": true, "kinetic_energy": "O 100%", "motion": "stretches Ni–O"}, {"frequency_cm-1": 709, "symmetry": "B1", "relative_intensity": null, "raman_active": false, "kinetic_energy": "O 70%, Ni 30%", "motion": "stretches Ni–O"}]}}, "ground_state": {"method": "r²SCAN+U", "program": "dft", "energy_above_hull_meV_per_atom": 66, "magnetic_order": "none"}, "notes_on_the_results": {"notes": ["By symmetry, the optical modes are 5E2, seen in Raman spectra alone; 3A1 + 4E1, seen in both Raman and infrared spectra; and A2 + 4B1 + B2, seen in neither.", "No line or strength counts as a value, since the structure is unstable.", "The Born charges, as means over directions and each element's atoms, are 2.81 for Ca, 2.43 for Ni and −1.75 for O. A line's dipole needn't follow from the mean Born charges, since their principal values run from 1.12 to 5.05 for Ni and from −2.64 to −0.73 for O.", "An imaginary frequency means that in r²SCAN+U the crystal would distort along that vibration. Moving the atoms along the vibration at 156i cm⁻¹ would lower the space group to P6_3.", "The remaining notes are on the crystal's structure and ground state.", "The crystal's relaxation moved far from the starting structure.", "Another structure of this formula, one from our own calculations in space group P6_322, lies 55 meV per atom below the crystal."]}, "run_times": {"this_property": ["r²SCAN+U DFPT Γ-point phonons, permittivity and Born charges with their ground state (10 atoms, 150 k-points, 6×6×6 k-mesh for the field's response in a reduced basis, 800-point k-mesh for the sum of the electric susceptibility): 3.6 min on 16 vCPUs (AMD EPYC)."]}}